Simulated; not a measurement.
{"formula": "Ti5Pt2C3", "space_group": "R-3m", "property": "optical response and colour of a metal", "method": {"name": "r²SCAN", "program": "dft", "known_error": "In our tests on 21 metals, its reflectance near 633 nm missed the measured one by 4 percentage points in the median, but by 19 to 28 in copper, TiN and AuAl₂, and in an earlier test by 38 in VN."}, "notes": ["The spectrum is that of independent particles, without local fields or spin–orbit coupling. The free electrons' damping isn't calculated, but taken as 0.1 eV. The transitions between bands are smeared by 0.1 eV, and their lifetimes, which would smooth peaks and dips, are left out.", "A reflectance is a flat surface's at normal incidence, and the colour is that of its mirror reflection in daylight. They and ε are means over polarisations. The film is free-standing and has that mean ε, and the sunlight is AM1.5G. The sphere is far smaller than the wavelength, and a value for a range is a mean over photon energy. The dip is the lowest clear local minimum from 390 to 750 nm, and its place is only rough.", "The lowest plasmon is taken as the first energy at which ε₁ rises through zero with an ε₂ under 2, or under 5 if that zero is sharp. The strongest peak of energy loss can lie far higher. Over 8 eV ε₁ often grazes zero, so the plasmon can be many eV wide, and another zero could have counted. Its energy hasn't been tested against measurement."], "values": {"unscreened_plasma_energy_of_free_electrons_eV": 3.92, "least_unscreened_plasma_energy_over_polarisations_eV": 2.97, "polarisation_of_plasmon_and_onset": "across c", "lowest_plasmon_eV": 11.39, "interband_onset_eV": null, "reflectance_percent": {"450 nm": 46, "550 nm": 49, "633 nm": 52, "650 nm": 52}, "permittivity_at_633_nm": {"ε1": 4.5, "ε2": 22}, "dip_in_reflectance": {"wavelength_nm": 430, "reflectance_percent": 44}, "interband_ε2": {"0.5 eV": 66, "0.75 eV": 43, "1 eV": 27, "1.25 eV": 23, "1.5 eV": 20, "2 eV": 22, "3 eV": 16, "5 eV": 11}, "colour_CIELAB": {"L*": 76, "a*": 1, "b*": 4, "C*": 4}, "sunlight_absorbed_by_an_opaque_piece_percent": 45, "daylight_through_a_10_nm_film_percent": 24, "width_of_hyperbolic_range_eV": 0.0, "absorption_of_a_small_sphere_in_water_um2_per_um3": {"400 to 700 nm": 13, "700 to 1350 nm": 5.9}, "mean_interband_ε2_from_800_to_2500_nm": 33}, "structure": {"cell": {"a": 3.027, "c": 47.284}, "sites": [["Ti", "3a", 0, 0, 0], ["Ti", "6c", 0, 0, 0.1921], ["Ti", "6c", 0, 0, 0.282], ["Pt", "6c", 0, 0, 0.0965], ["C", "3b", 0, 0, 0.5], ["C", "6c", 0, 0, 0.3608]], "relaxed_in": "r²SCAN", "starting_structure": "a calculated one, made by putting other elements into a structure from the Materials Project or the Crystallography Open Database and relaxing it with the learned potential PET-OMat"}, "ground_state": {"method": "r²SCAN", "program": "dft", "energy_above_hull_meV_per_atom": 59, "magnetic_order": "none"}, "notes_on_the_results": {"notes": ["The free electrons' plasma energy is 3.92 eV (4.3 across c and 3.0 along c). The plasmon is given for light polarised across c, where the crystal conducts best. That polarisation's ε₁ first rises through zero at 1.24 eV, but with an ε₂ of 22 that is too damped to count as a plasmon. The lowest zero that is sharp, or has little loss, is the plasmon at 11.39 eV.", "For light polarised across c, the ε₂ of the transitions between bands is already over 1 at 0.3 eV, the lowest energy that is looked at, so no onset is given. A clear window, in which it stays under 1 just above the plasmon, is looked for only where the plasmon lies under 5 eV.", "At 633 nm, depending on the polarisation, it reflects 55% across c and 46% along c, a contrast of 9 points.", "The absorption of a small sphere of it in water has no strong, clear peak between 0.5 and 5 eV, but rises to 48 μm² per μm³ by 5 eV. The sphere's plasmon needs ε₁ near −3.5 and a small ε₂.", "From 3.24 eV to 4.92 eV, ε₁ is negative for one polarisation and positive for another, and that is the widest of several such stretches. But to count as hyperbolic it has to be larger in size than ε₂ in both, and no such range is 0.05 eV wide. Within that stretch it comes nearest at 4.37 eV, where ε is −2.8 + 13i across c and 3.5 + 16i along c."]}, "run_times": {"this_property": ["r²SCAN single point with independent-particle optics (10 atoms, 512 k-points, 132 bands, k·p interpolation between the k-points): 72 s on 4 vCPUs (AMD EPYC)."]}}